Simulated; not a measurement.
{"formula": "YCuP2", "space_group": "P4/nmm", "property": "orbital make-up of the electronic states", "method": {"name": "r²SCAN, with Löwdin's projections of the states", "program": "our DFT code", "known_error": "In our tests on 61 crystals, our DFT code and VASP agreed within 0.05 eV on a centre and 1 point on a share nine times in ten, but another choice of orbitals often changes a share by 10 to 60% of itself, and typically moves a centre by 0.1 eV, or by 0.3 for an early metal's d and 0.7 for a metal's p."}, "notes": ["Our DFT code projects the states on free atoms' orbitals, made orthogonal by Löwdin's method, and our own script averages over energy, so counts and shares are approximate.", "A shell's centre is the mean energy of the middle 80% of its filled states, over all its element's atoms, and its marks are the means around their 10% and 90% points. Its count includes its share of the bonds, so a formally empty shell has one too.", "Energies are from the Fermi level, and states are counted down to −12 eV, or −17 for Y 4d and P 3p. A shell may have gaps between its marks, so its centre is a mean and needn't be a level. Weight in a distant band can pull a mark far out, and the centre too.", "Densities of states are of both spins, and are converged to about 5%, except beside narrow peaks and in dips. Those at the Fermi level are averaged over about 0.1 eV, so beside a steep edge they take in its tail.", "The rest of the states lies in shells that aren't named, such as most elements' outer s, or in no orbital, as between the atoms. Most metals' empty p shells aren't projected on, so their neighbours' counts and shares take in part of that weight.", "The d shell of Y is wide enough to take in part of the neighbours' states, so its weight in the filled states and at the Fermi level can be too high.", "The remaining notes are on the crystal's structure and ground state.", "A real form can lie above another if it is made at high pressure or temperature. DFT can also misrank two forms, as r²SCAN puts rutile above anatase, and hcp Co above bcc."], "caution": "The crystal's structure or ground state is in some doubt; see the notes after the results.", "structure": {"origin_choice": 2, "cell": {"a": 3.716, "c": 9.772}, "sites": [["Y", "2c", 0.25, 0.25, 0.2688], ["Cu", "2a", 0.75, 0.25, 0], ["P", "2b", 0.75, 0.25, 0.5], ["P", "2c", 0.25, 0.25, 0.8478]], "relaxed_in": "r²SCAN", "starting_structure": "a measured one from the Crystallography Open Database"}, "values": {"filled_shells": {"Y 4d": {"electrons_per_atom": 2.2, "centre_eV": null, "lower_mark_eV": null, "upper_mark_eV": -0.8}, "Cu 3d": {"electrons_per_atom": 9.7, "centre_eV": -3.36, "lower_mark_eV": -4.8, "upper_mark_eV": -1.7}, "P 3p": {"electrons_per_atom": 3.8, "centre_eV": -3.45, "lower_mark_eV": -6.5, "upper_mark_eV": -0.9}}, "states_at_the_fermi_level_per_eV_per_atom": 0.22, "mean_states_per_eV_per_atom_in_ranges_from_the_fermi_level": {"−1.5 to 0 eV": 0.48, "−0.3 to 0 eV": 0.2, "0 to 0.3 eV": 0.19, "0 to 1.5 eV": 0.15}, "shares_at_the_fermi_level_percent": {"P 3p": 59, "Y 4d": 18, "Cu 3d": 13, "the rest": 10}, "states_at_the_fermi_level_per_eV_per_atom_of_its_element": {"Y 4d": 0.15, "Cu 3d": 0.11, "P 3p": 0.26}}, "ground_state": {"method": "r²SCAN", "program": "our DFT code", "energy_above_hull_meV_per_atom": 29, "magnetic_order": "none"}, "notes_on_the_results": {"notes": ["Part of Y 4d lies far down, among the s bands, which pull its lower mark down to −10.1 eV, and can pull its centre too, which comes out at −3.45 eV, so neither is given as a value.", "Within 1.5 eV of the Fermi level the density of states, per eV and atom and averaged over about 0.1 eV, is highest (0.73) at the lower end of that range. Within 1.5 eV of the Fermi level it is lowest (0.11) at +0.60 eV.", "The remaining notes are on the crystal's structure and ground state.", "The crystal's relaxation began in space group Cmme with 8 atoms in the primitive cell, and ended within 0.03 Å of the higher symmetry of space group P4/nmm.", "Another structure of this formula, one built by analogy in space group Pnma, lies 18 meV per atom below the crystal."]}, "run_times": {"this_property": ["Our DFT code, r²SCAN single point with density of states (8 atoms, 400 k-points, 2,268-point k-mesh for the density of states): 10 s on 16 vCPUs (AMD EPYC)."]}}